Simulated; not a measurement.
{"formula": "CoCr3(PO4)4", "space_group": "Pm", "property": "electric field gradients and quadrupole couplings", "method": {"name": "r²SCAN+U (U = 2.3 eV on Co and 1 eV on Cr)", "program": "dft", "known_error": "In our tests on 74 crystals, none a known magnet or with a U, 83 quadrupole couplings lay typically 10% from the measured ones, but small ones can be far off, and in four salts with nearly degenerate d orbitals Fe's Mössbauer splittings were mostly 1.6 to 3 times too large."}, "notes": ["The gradients are for atoms at rest. Vzz is the tensor's principal value of largest size. A coupling is the size of eQVzz/h, for the isotope's tabulated quadrupole moment Q (Stone, IAEA, INDC(NDS)-0833, 2021). A site's number counts its element's sites in the structure's order.", "The gradients are those of the magnetic state, whose order, uneven filling of the orbitals or slight distortion can give a site a gradient or an asymmetry that the structure's symmetry forbids. Where it makes a site's atoms differ, the largest is given. An NQR line leaves out the hyperfine field of that order, which would split it.", "The remaining notes are on the crystal's structure and ground state.", "In our tests on oxides, the gap in r²SCAN with a U missed measured ones by 0.5 eV on average, and was about as often too wide as too narrow.", "r²SCAN+U can choose the wrong magnetic order, or give one to a crystal that really has none."], "caution": "Some of these results are doubtful; see the notes after them.", "values": {"sites": {"Co": {"Vzz_1e21_V_per_m2": 11.9, "asymmetry": 0.12, "Vzz_axis": "towards a neighbouring O", "isotope": "59Co", "quadrupole_coupling_size_MHz": 121, "highest_NQR_line_MHz": 25.8}, "Cr1": {"Vzz_1e21_V_per_m2": -5.93, "asymmetry": 0.11, "isotope": "53Cr", "quadrupole_coupling_size_MHz": 21.5, "highest_NQR_line_MHz": 10.8}, "Cr2": {"Vzz_1e21_V_per_m2": -3.29, "asymmetry": 0.3, "isotope": "53Cr", "quadrupole_coupling_size_MHz": 11.9, "highest_NQR_line_MHz": 6.06}, "Cr3": {"Vzz_1e21_V_per_m2": -6.5, "asymmetry": 0.1, "isotope": "53Cr", "quadrupole_coupling_size_MHz": 23.6, "highest_NQR_line_MHz": 11.8}, "P1": {"Vzz_1e21_V_per_m2": -2.23, "asymmetry": 0.4}, "P2": {"Vzz_1e21_V_per_m2": 2.5, "asymmetry": 0.66}, "P3": {"Vzz_1e21_V_per_m2": 2.33, "asymmetry": 0.67}, "P4": {"Vzz_1e21_V_per_m2": -2.99, "asymmetry": 0.98}, "O1": {"Vzz_1e21_V_per_m2": 9.81, "asymmetry": 0.2, "isotope": "17O", "quadrupole_coupling_size_MHz": 6.07, "highest_NQR_line_MHz": 1.81}, "O2": {"Vzz_1e21_V_per_m2": 9.28, "asymmetry": 0.3, "isotope": "17O", "quadrupole_coupling_size_MHz": 5.75, "highest_NQR_line_MHz": 1.69}, "O3": {"Vzz_1e21_V_per_m2": 9.91, "asymmetry": 0.23, "isotope": "17O", "quadrupole_coupling_size_MHz": 6.14, "highest_NQR_line_MHz": 1.82}, "O4": {"Vzz_1e21_V_per_m2": 9.75, "asymmetry": 0.07, "isotope": "17O", "quadrupole_coupling_size_MHz": 6.03, "highest_NQR_line_MHz": 1.81}, "O5": {"Vzz_1e21_V_per_m2": 9.97, "asymmetry": 0.16, "isotope": "17O", "quadrupole_coupling_size_MHz": 6.17, "highest_NQR_line_MHz": 1.84}, "O6": {"Vzz_1e21_V_per_m2": 9.86, "asymmetry": 0.13, "isotope": "17O", "quadrupole_coupling_size_MHz": 6.1, "highest_NQR_line_MHz": 1.82}, "O7": {"Vzz_1e21_V_per_m2": 9.9, "asymmetry": 0.18, "isotope": "17O", "quadrupole_coupling_size_MHz": 6.13, "highest_NQR_line_MHz": 1.83}, "O8": {"Vzz_1e21_V_per_m2": 9.98, "asymmetry": 0.19, "isotope": "17O", "quadrupole_coupling_size_MHz": 6.18, "highest_NQR_line_MHz": 1.84}, "O9": {"Vzz_1e21_V_per_m2": -9.18, "asymmetry": 0.62, "isotope": "17O", "quadrupole_coupling_size_MHz": 5.68, "highest_NQR_line_MHz": 1.6}, "O10": {"Vzz_1e21_V_per_m2": -9.52, "asymmetry": 0.68, "isotope": "17O", "quadrupole_coupling_size_MHz": 5.89, "highest_NQR_line_MHz": 1.64}, "O11": {"Vzz_1e21_V_per_m2": 8.17, "asymmetry": 0.99, "isotope": "17O", "quadrupole_coupling_size_MHz": 5.06, "highest_NQR_line_MHz": 1.34}, "O12": {"Vzz_1e21_V_per_m2": -9.21, "asymmetry": 0.73, "isotope": "17O", "quadrupole_coupling_size_MHz": 5.7, "highest_NQR_line_MHz": 1.58}}}, "structure": {"cell": {"a": 4.719, "b": 5.658, "c": 9.702, "beta": 90.85}, "sites": [["Co", "1a", -0.0061, 0, 0.0096], ["Cr", "1a", 0.3906, 0, 0.5087], ["Cr", "1b", 0.4971, 0.5, 0.0473], ["Cr", "1b", 0.8923, 0.5, 0.5474], ["P", "1a", 0.5558, 0, 0.1893], ["P", "1a", 0.8364, 0, 0.6895], ["P", "1b", 0.0633, 0.5, 0.867], ["P", "1b", 0.3252, 0.5, 0.3648], ["O", "1a", 0.1508, 0, 0.6661], ["O", "1a", 0.2367, 0, 0.1616], ["O", "1a", 0.614, 0, 0.3426], ["O", "1a", 0.7806, 0, 0.8433], ["O", "1b", 0.1216, 0.5, 0.7139], ["O", "1b", 0.2583, 0.5, 0.2126], ["O", "1b", 0.6413, 0.5, 0.3902], ["O", "1b", 0.7482, 0.5, 0.8918], ["O", "2c", 0.2208, 0.2907, 0.9418], ["O", "2c", 0.1739, 0.2899, 0.4426], ["O", "2c", 0.7025, 0.2123, 0.1157], ["O", "2c", 0.6794, 0.2098, 0.6137]], "relaxed_in": "r²SCAN+U (U = 2.3 eV on Co and 1 eV on Cr)", "starting_structure": "a calculated one from the Materials Project"}, "ground_state": {"method": "r²SCAN+U", "program": "dft", "energy_above_hull_meV_per_atom": 34, "magnetic_order": "ferrimagnetic", "kind_of_order_is_decided_in_this_method": false}, "notes_on_the_results": {"notes": ["By Löwdin's projections, Co's d orbitals hold 6.83 electrons, and dxy + dx²−y² − (dxz + dyz)/2 − dz² is +0.68, with z along the axis of Vzz. These counts move charge from anions to cations, so they compare only between sites with like neighbours, and to about 0.03 electron. A positive imbalance makes Vzz more positive, but uneven p orbitals, which aren't counted, often outweigh it.", "Where the asymmetry is near 1, Vzz's sign and axis say little.", "The remaining notes are on the crystal's structure and ground state.", "The electrons with a U may settle in several states, and this is the lowest that a search found in this cell."]}, "run_times": {"this_property": ["r²SCAN+U single point with electric field gradients (24 atoms, 168 k-points, spin-polarised): 59 s on 16 vCPUs (AMD EPYC).", "r²SCAN+U single point (24 atoms, 168 k-points, spin-polarised): 78 s on 16 vCPUs (AMD EPYC).", "Together these used 37 vCPU-minutes."]}}